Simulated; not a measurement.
{"formula": "Pt2NbAl", "space_group": "P4/mmm", "property": "plasma frequency and Fermi velocity", "method": {"name": "r²SCAN", "program": "The DFT code and BoltzTraP2 26.3.1", "known_error": "In our tests on 28 metals, its plasma frequencies missed the measured ones by 13% in the median and were mostly too high, most of all in the magnets Fe and FeSn, at 1.7 and 2.6 times the measured."}, "notes": ["BoltzTraP2 interpolated the bands from 765 irreducible k-points. The sums over the Fermi surface are at 300 K, without spin–orbit coupling. The plasma frequency is Drude's, unscreened. All electrons are taken to have one mean free path λ, which isn't calculated. Correlations that make electrons heavier are left out."], "values": {"plasma_frequency_eV": 5.61, "rms_fermi_velocity_1e5_m_per_s": 5.68, "resistivity_times_mean_free_path_1e-16_ohm_m2": 9.59, "lowest_plasma_frequency_eV": 4.74, "highest_plasma_frequency_eV": 6.0, "resistivity_times_mean_free_path_along_best_axis_1e-16_ohm_m2": 8.28, "resistivity_times_mean_free_path_along_worst_axis_1e-16_ohm_m2": 14.1}, "structure": {"cell": {"a": 2.872, "c": 7.38}, "sites": [["Pt", "2g", 0, 0, 0.2788], ["Nb", "1c", 0.5, 0.5, 0], ["Al", "1d", 0.5, 0.5, 0.5]], "relaxed_in": "r²SCAN", "starting_structure": "a calculated one from the Alexandria database"}, "ground_state": {"method": "r²SCAN", "program": "dft", "energy_above_hull_meV_per_atom": 31, "magnetic_order": "none"}, "notes_on_the_results": {"notes": ["The plasma frequency is 6.00 eV in the ab plane and 4.74 along c, with a root mean square of 5.61. On their own k-mesh, these sums have 0.57 states per eV and atom at the Fermi level.", "The resistivity times λ is 8.28 × 10⁻¹⁶ Ω m² in the ab plane and 14.1 along c, with a harmonic mean of 9.59."]}, "run_times": {"this_property": ["r²SCAN single point with band energies, 5 runs (4 atoms, 726 k-points): from 8 s (bands at 126 k-points) to 11 s (bands at 765 k-points) on 4 vCPUs (AMD EPYC), summing to 47 s.", "BoltzTraP2, band interpolation and Boltzmann transport, 3 runs (4 atoms, 5 bands): from 12 s (126 irreducible k-points) to 16 s (765 irreducible k-points) on 4 vCPUs (Intel Xeon), summing to 40 s.", "Together these used 5.8 vCPU-minutes."]}}